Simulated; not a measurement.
{"formula": "InAlW2O8", "space_group": "P-3m1", "property": "spin–orbit splittings at the band edges", "method": {"name": "r²SCAN with spin–orbit coupling", "program": "dft", "known_error": "In our tests on 11 semiconductors with no atom heavier than tellurium, r²SCAN's split-off energies were typically 5% under the measured ones (in Carrier and Wei, arXiv:cond-mat/0403409), while its gaps are usually too narrow, and its spin splittings have had only one test against measurement (Sakano et al., arXiv:1205.3005)."}, "notes": ["The bands, and so the gap, were made self-consistent with spin–orbit coupling, with no atom moved.", "The crystal has an inversion, which with time reversal keeps every level twofold, so no band's spins are split.", "The remaining notes are on the crystal's structure and ground state.", "In our tests on oxides, the gap in r²SCAN with a U missed measured ones by 0.5 eV on average, and was about as often too wide as too narrow."], "structure": {"cell": {"a": 5.589, "c": 7.242}, "sites": [["In", "1a", 0, 0, 0], ["Al", "1b", 0, 0, 0.5], ["W", "2d", "1/3", "2/3", 0.2703], ["O", "2d", "1/3", "2/3", 0.0298], ["O", "6i", 0.1578, 0.8422, 0.3471]], "relaxed_in": "r²SCAN+U (U = 3 eV on W)", "starting_structure": "a calculated one from the Open Quantum Materials Database"}, "values": {"r²SCAN_gap_without_the_coupling_eV": 4.13, "r²SCAN_gap_with_the_coupling_eV": 4.08, "valence_top_at": "H", "conduction_bottom_at": "A", "valence_spin_splitting_meV": 0, "valence_spin_splitting_coefficient_α_eV_Å": 0, "conduction_spin_splitting_meV": 0, "conduction_spin_splitting_coefficient_α_eV_Å": 0}, "ground_state": {"method": "r²SCAN+U", "program": "dft", "energy_above_hull_meV_per_atom": 119, "magnetic_order": "none"}, "notes_on_the_results": {"notes": ["Without the coupling, neither edge is a threefold level that lies clear of the other bands, so no split-off energy is given."]}, "run_times": {"this_property": ["r²SCAN single point, 2 runs (12 atoms): 7 s (4×4×4 k-mesh) and 11 s (240 k-points) on 4 vCPUs (AMD EPYC).", "r²SCAN single point with band energies, 3 runs (12 atoms, 4×4×4 k-mesh): from 7 s (bands at 14 k-points) to 11 s (bands at 40 k-points) on 4 vCPUs (AMD EPYC), summing to 26 s.", "r²SCAN+SOC single point with band energies (12 atoms, 4×4×4 k-mesh, with a search for the band edges over many further k-points): 8 s on 16 vCPUs (AMD EPYC).", "Together these used 5.1 vCPU-minutes."]}}